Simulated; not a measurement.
{"formula": "NiCu", "space_group": "P4/mmm", "property": "magnetic ground state among collinear orders", "method": {"name": "r²SCAN", "program": "dft", "known_error": "On metals of V to Ni other than oxides and halides in our tests, it told rightly whether a magnet has a net moment or is an antiferromagnet in 82 of 96, made strong magnets' net moments 14% too large on average, and gave moments to 13 of 22 that have no magnetic order. Its competing phases and elements may have used any of our builds. Put on one zero, their energies agreed within 0.13 meV per atom in nine of ten, but about one magnetic run in fifty ended in another state."}, "notes": ["The moments are spins alone, and a site's is that within a sphere whose radius is about 0.4 of its atom's shortest bond.", "Moments that are too large can reverse the polarisation's sign, as they do in iron.", "In our tests r²SCAN made most magnetic metals' net moments too large, a few by over half. A weak moment can be several times too large, and even a large one may not be real."], "caution": "Some of these results are doubtful; see the notes after them.", "values": {"magnetic_order": "ferromagnetic", "kind_of_order_is_decided_in_this_method": true, "net_moment_μB_per_formula_unit": 0.37, "magnetisation_T": 0.2, "site_moments_μB": {"Ni": 0.37}, "spin_polarisation_at_fermi_level_percent": -57, "list_of_orders_from_another_structure_or_filling": [{"order": "parallel spins", "energy_meV_per_magnetic_atom": 0}, {"order": "spins opposed in 1/3 of the Ni–Ni pairs at 2.79 Å (0.3 μB on Ni)", "energy_meV_per_magnetic_atom": 3.7}, {"order": "spins opposed in 2/3 of the Ni–Ni pairs at 2.79 Å (0.3 μB on Ni)", "energy_meV_per_magnetic_atom": 6.3}, {"order": "no moments", "energy_meV_per_magnetic_atom": 9.4}]}, "structure": {"cell": {"a": 2.484, "c": 3.533}, "sites": [["Ni", "1a", 0, 0, 0], ["Cu", "1d", 0.5, 0.5, 0.5]], "relaxed_in": "r²SCAN", "starting_structure": "a calculated one from the Alexandria database"}, "ground_state": {"method": "r²SCAN", "program": "dft", "energy_above_hull_meV_per_atom": 80}, "notes_on_the_results": {"notes": ["By their coarse meshes of k-points, the list's energies can be several meV off.", "The runs in the list of orders had another structure, spin state or filling of the orbitals than the ground state, so their energies don't measure the coupling of its spins.", "The polarisation is averaged over about 0.1 eV, and is negative since it favours the minority spin.", "The crystal's relaxation began in space group Pm-3m with 2 atoms in the primitive cell, and didn't keep that symmetry.", "Another structure of this formula, one from the Materials Project in space group R-3m, lies 41 meV per atom below the crystal.", "DFT often gives a metal weak moments that the real one lacks, so this one's may not be real.", "This is the lowest state found from five collinear starts. The list's distances and energies, per Ni, are from rougher runs with fewer k-points, on the structure to which parallel spins first relaxed. With the two compared states relaxed and with the full k-points, the best other state lies 5.7 meV per Ni higher.", "Parallel spins gain 79 meV per Ni by a distortion that changes the crystal's symmetry, to which an opposed order led, and the comparison allows for that."]}}